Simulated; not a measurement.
{"formula": "AgSbS2", "space_group": "C2/c", "property": "point defect", "of": {"defect": "interstitial Sb"}, "method": {"name": "r²SCAN supercell at one k-point, searched from several starting structures in PBEsol, corrected for its size, and set against HSE06's band edges", "program": "VASP 6.6.1, with our DFT code for the band edges and the permittivity, and pydefect 0.10.1 for the correction", "known_error": "This sort of defect wasn't checked systematically, but donors' levels deeper than 0.1 eV were 0.4 eV from measured ones on average, and anion vacancies' 0.6 eV; formation energies were 0.5 eV off for Schottky and Frenkel pairs, nearly all in halides, and a like calculation of neutral oxygen vacancies was 0.8 eV off."}, "notes": ["Charges from +3 to −1 were calculated, in a supercell of 80 atoms whose images lie 12.8 Å apart. There, at one mean-value k-point, away from Γ, VASP relaxed 20 defect structures with PBEsol, and then, with r²SCAN, the best at each charge that the defect held. A relaxation stops, often at its first step in the second functional, once it is predicted to gain under 4 meV more in the first or 8 meV in the second, and that gain is counted. One that runs out of steps may have up to 50 meV left. The size correction (after Kumagai and Oba) uses a static permittivity of 11 to 21 by axis.", "Each charge's spin was chosen in PBEsol, at a k-point that splits degenerate levels, so a higher one may be the true one. Only its likeliest places were calculated, so a lower one may have been missed. Only the nearest neighbours are listed, so longer bonds may be left out.", "The remaining notes are on the crystal's structure and ground state.", "r²SCAN puts Cu's and Ag's filled d levels too high, so such a compound's gap is typically 0.6 to 1.1 eV too narrow, and can close."], "caution": "Some of these results are doubtful; see the notes after them.", "values": {"host_band_gap_eV": 2.12, "stable_charges": [3, 2, 1, -1], "further_charges_may_be_stable": true, "transition_levels": [{"charges": "+3/+2", "above_valence_band_eV": 0.5, "below_conduction_band_eV": 1.62}, {"charges": "+2/+1", "above_valence_band_eV": 0.91, "below_conduction_band_eV": 1.21}, {"charges": "+1/-1", "above_valence_band_eV": 1.04, "below_conduction_band_eV": 1.08}], "formation_energy_with_fermi_level_at_valence_band_top_eV": {"+3": -0.43, "+2": 0.07, "+1": 0.98, "0": 2.14, "-1": 3.06}, "formation_energy_with_fermi_level_in_mid_gap_eV": 2.0, "growth_for_these_energies": {"favours_the_defect": "most", "chemical_potentials_from_elements_at_0_K_eV": {"Sb": 0.0}, "in_equilibrium_with": ["elemental Sb"]}, "opposite_growth": {"chemical_potentials_from_elements_at_0_K_eV": {"Sb": -0.82}, "in_equilibrium_with": ["elemental S", "solid Ag₃SbS₃ from the Materials Project"], "adds_to_formation_energy_eV": 0.82}, "unpaired_electrons": {"+3": 0, "+2": 1, "+1": 0, "-1": 0}, "capture_of_a_carrier": {"charge_before": 0, "captures": "hole", "zero_phonon_line_eV": 1.16, "relaxation_energy_eV": 0.44, "mean_phonon_energy_meV": 11, "huang_rhys_factor": 39.5, "classical_barrier_to_nonradiative_capture_eV": 0.3, "emission_peak_if_radiative_eV": 0.73, "emission_width_at_300_K_eV": 0.36}}, "structure": {"cell": {"a": 12.796, "b": 4.627, "c": 13.274, "beta": 98.65}, "sites": [["Ag", "4a", 0, 0, 0], ["Ag", "4e", 0, 0.4918, 0.25], ["Sb", "8f", 0.2451, 0.0244, 0.8722], ["S", "8f", 0.1087, 0.3075, 0.4142], ["S", "8f", 0.1439, 0.1522, 0.699]], "relaxed_in": "r²SCAN", "starting_structure": "a measured one from the Crystallography Open Database"}, "ground_state": {"method": "r²SCAN", "program": "our DFT code", "energy_above_hull_meV_per_atom": 0, "magnetic_order": "none"}, "notes_on_the_results": {"notes": ["Aligned by the mean electrostatic potential, HSE06's valence-band top lies 0.39 eV below r²SCAN's, and its conduction-band bottom 0.14 eV above r²SCAN's, whose gap is 1.59 eV with the supercell's settings. These values leave out spin–orbit coupling, which narrows the ground state's gap by 0.03 eV. Unless it is said below, a deep level stays put while those edges move, so its depth changes by that edge's shift.", "The level (+1/−1) takes more than one electron at once (negative U), and there the charge 0 lies 0.12 eV higher.", "At a charge of +3, it has 4 S at 2.56 to 2.68 Å and 1 Ag at 2.86 Å, and one Ag atom has moved 1.4 Å away from it. At a charge of +2, with one unpaired electron and 35% of the atoms' spin on one Sb, it has 2 S at 2.42 to 2.52 Å and 1 Ag at 2.80 Å, and one Ag atom has moved 1.6 Å away from it. At a charge of +1, it has 2 S at 2.48 to 2.57 Å and 1 Ag at 2.72 Å, and one Ag atom has moved 1.4 Å away from it. At a charge of −1, it has 1 S at 2.38 Å, 1 Ag at 2.60 Å and 2 Sb at 2.86 to 2.90 Å, and one S atom has moved 1.5 Å away from it.", "At a charge of 0 the defect can capture a hole from the valence-band top, which frees 1.16 eV. The atoms then move, by 14.2 amu^½ Å in mass-weighted distance, and give 0.44 eV to phonons, so the emission peaks at 0.73 eV. Of that relaxation, 0.06 eV is the correction for the cell's size, mostly for the ions' polarisation beyond it. The motion and its forces are only those within the cell. By the forces that set off that motion, the phonons' mean energy is 11 meV, and so the Huang–Rhys factor is 40. That makes the band 0.16 eV wide at half its height in the cold, and 0.36 eV at 300 K. The two states' parabolas cross 0.30 eV up, which is the classical barrier to capture without light. Any error in HSE06's gap passes into these energies. This capture is at the level (+1/0), 1.16 eV above the valence-band top and 0.96 eV below the conduction-band bottom. That isn't among the levels above, since the state at a charge of 0 misses being stable by 0.12 eV where it comes nearest. In that state, with one unpaired electron and 45% of the atoms' spin on one Sb, it has 2 S at 2.64 Å and 2 Ag at 2.72 to 2.79 Å, and one Ag atom has moved 1.1 Å away from it. Stiff modes rule the phonons' mean energy, so the Huang–Rhys factor is a lower bound. In our tests in GaN, this method's emission peaks were 0.15 to 0.9 eV too low.", "The search stops at a charge of +3, though the defect has more electrons to lose. So a level may be missing, and the formation energy too high where the Fermi level is low.", "With the Fermi level less than 0.14 eV above the valence-band top its energy is below zero, so it would form until it had pushed the Fermi level back.", "The remaining notes are on the crystal's structure and ground state.", "Learned potentials relaxed some other structures of this formula and put them higher, and DFT didn't calculate them, so one may still be lower."]}, "run_times": {"this_property": ["Our DFT code, r²SCAN single point (16 atoms, 30 k-points): 12 s on 4 vCPUs (AMD EPYC).", "Our DFT code, HSE06 single point with band energies (16 atoms, 30 k-points, bands at 4 k-points): 2.3 min on 16 vCPUs (AMD EPYC).", "Our DFT code, r²SCAN single point with band energies (16 atoms, 60 k-points, bands at 4 k-points): 20 s on 4 vCPUs (AMD EPYC).", "Our DFT code, r²SCAN DFPT Γ-point phonons, permittivity and Born charges with their ground state (16 atoms, 40 k-points, further k-points of its own for the field's response): 3.3 min on 16 vCPUs (AMD EPYC).", "pydefect, finite-size charge corrections, 24 runs: 2 to 3 s each on 4 vCPUs, summing to 52 s.", "Its runs, timed or not, include those on the perfect crystal, and any on an element, but not those behind its hull of competing phases."]}}